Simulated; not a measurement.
{"formula": "AgGaSiS4", "space_group": "I-4", "property": "Raman spectrum", "method": {"name": "harmonic modes at Γ, from force constants, Born charges and Raman tensors by perturbation theory in r²SCAN, with Placzek's formula for a powder's areas at 532 nm and 300 K, off resonance", "program": "The DFT code, with our own scripts for the modes, their symmetries and their areas", "known_error": "In our tests on 40 insulators, half of 110 measured Raman lines were met within 1.4%, and nine in ten within 7%; the line of largest area was the one that is measured strongest in 8 of 10 crystals (whose spectra we took from memory), and no efficiency was set against a measured one."}, "notes": ["Strongest means of largest area. Widths aren't calculated, and a narrow line may stand taller.", "Only a few kinds of bond are examined in naming a mode's motion, so it may also stretch others.", "Stability away from Γ wasn't calculated.", "The remaining notes are on the crystal's structure and ground state.", "r²SCAN puts Cu's and Ag's filled d levels too high, so such a compound's gap is typically 0.6 to 1.1 eV too narrow, and can close."], "values": {"lines_allowed_by_symmetry": 13, "strongest_line_cm-1": 292, "strongest_line_percent_of_area": 53, "strongest_line_efficiency_1e-9_per_cm_per_sr": 1300, "total_efficiency_1e-9_per_cm_per_sr": 2400, "lines": [{"frequency_cm-1": 63, "symmetry": "E", "area_percent_of_strongest": 26, "kinetic_energy_and_motion": "Ag 49%, S 38%"}, {"frequency_cm-1": 72, "symmetry": "B", "area_percent_of_strongest": 3, "kinetic_energy_and_motion": "Ag 61%, Ga 26%"}, {"frequency_cm-1": 146, "symmetry": "E", "area_percent_of_strongest": 17, "kinetic_energy_and_motion": "S 47%, Ga 35%"}, {"frequency_cm-1": 197, "symmetry": "B", "area_percent_of_strongest": 12, "kinetic_energy_and_motion": "S 67%, Ga 26%"}, {"frequency_cm-1": 204, "symmetry": "A", "area_percent_of_strongest": 6, "kinetic_energy_and_motion": "S 100%"}, {"frequency_cm-1": 221, "symmetry": "E", "area_percent_of_strongest": 12, "kinetic_energy_and_motion": "S 65%, Ga 16%"}, {"frequency_cm-1": 243, "symmetry": "B", "area_percent_of_strongest": "<1", "kinetic_energy_and_motion": "S 57%, Si 31%"}, {"frequency_cm-1": 292, "symmetry": "A", "area_percent_of_strongest": 100, "kinetic_energy_and_motion": "S 100%"}, {"frequency_cm-1": 353, "symmetry": "E", "area_percent_of_strongest": 2, "kinetic_energy_and_motion": "S 76%, Ga 20%"}, {"frequency_cm-1": 360, "symmetry": "B", "area_percent_of_strongest": 7, "kinetic_energy_and_motion": "S 82%, Ga 16%"}, {"frequency_cm-1": 401, "symmetry": "A", "area_percent_of_strongest": 2, "kinetic_energy_and_motion": "S 100%"}, {"frequency_cm-1": 460, "symmetry": "B", "area_percent_of_strongest": "<1", "kinetic_energy_and_motion": "Si 56%, S 44%; stretches Si–S"}, {"frequency_cm-1": 523, "symmetry": "E", "area_percent_of_strongest": "<1", "kinetic_energy_and_motion": "Si 63%, S 37%; stretches Si–S"}], "optical_modes_by_where_symmetry_allows_them": {"Raman": "3A", "Raman and infrared": "5B + 5E"}, "mean_electronic_permittivity": 5.46}, "structure": {"cell": {"a": 5.735, "c": 9.425}, "sites": [["Ag", "2a", 0, 0, 0], ["Ga", "2b", 0, 0, 0.5], ["Si", "2c", 0, 0.5, 0.25], ["S", "8g", 0.2093, 0.253, 0.3617]], "relaxed_in": "r²SCAN", "starting_structure": "a calculated one from the Alexandria database"}, "ground_state": {"method": "r²SCAN", "program": "dft", "energy_above_hull_meV_per_atom": 0, "magnetic_order": "none"}, "notes_on_the_results": {"notes": ["In the vibration at 292 cm⁻¹, with the largest move of an atom taken as 0.1 Å, the first-order changes of length include +0.03 Å for Si–S (2.13 Å long), +0.07 Å for Ga–S (2.29 Å long) and −0.08 Å for Ag–S (2.55 Å long).", "Polar modes are given at their transverse frequencies, with only the Raman area that is scattered within about 15 cm⁻¹ of those. Their longitudinal and oblique waves scatter at other frequencies, up to 552 cm⁻¹, and are left out of the lines, the total and the shares."]}, "run_times": {"this_property": ["r²SCAN DFPT Γ-point phonons, permittivity and Born charges with their ground state (7 atoms, 4×4×4 k-mesh, further k-points of its own for the field's response): 15 s on 16 vCPUs (AMD EPYC).", "r²SCAN DFPT Raman tensors and χ⁽²⁾ with their ground state (7 atoms, 3×3×3 k-mesh, 6×6×6 k-mesh for the density and further k-points of its own for the field's response): 41 s on 16 vCPUs (AMD EPYC).", "Together these used 15 vCPU-minutes."]}}